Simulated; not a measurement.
{"formula": "Ta5Si3", "space_group": "I4/mcm", "property": "relaxed structure and ground state", "method": {"name": "revPBE", "program": "dft", "in_general": "The crystal is relaxed with density functional theory in a plane-wave PAW code, using revPBE, a GGA functional, with spin. DFT starts from a learned potential's guess (PET-MAD or PET-OMat) where that lies near the starting structure, and from the starting structure too where the guess goes far. A few collinear magnetic orders are tried wherever a moment survives, and the relaxation keeps the starting symmetry unless such an order lowers it. All this is at 0 K, for perfectly ordered crystals, without zero-point energy, spin–orbit coupling, a Hubbard U or long-range dispersion forces."}, "values": {"volume_Å3_per_atom": 16.2, "density_g_per_cm3": 12.67, "formation_energy_eV_per_atom": -0.605, "band_gap_eV": 0.0, "magnetic_order": "none"}, "structure": {"cell": {"a": 6.58, "c": 11.973}, "sites": [["Ta", "4c", 0, 0, 0], ["Ta", "16l", 0.1647, 0.6647, 0.1502], ["Si", "4a", 0, 0, 0.25], ["Si", "8h", 0.3698, 0.8698, 0]], "relaxed_in": "revPBE", "starting_structure": "a measured one from the Crystallography Open Database", "before_relaxation": {"space_group": "I4/mcm", "cell": {"a": 6.517, "c": 11.873}, "sites": [["Ta", "4c", 0, 0, 0], ["Ta", "16l", 0.166, 0.666, 0.15], ["Si", "4a", 0, 0, 0.25], ["Si", "8h", 0.375, 0.875, 0]]}}, "measured": ["Measured at an unlisted temperature: a = 6.517 Å and c = 11.873 Å (Planseeberichte für Pulvermetallurgie 9, 54, 1961; COD 1528331). The relaxed volume is 2.8% larger. In the measured cell, the relaxed fractional coordinates put every atom within 0.05 Å of its measured place. One Si atom's nearest Si in the measured crystal lies at 2.30 Å, and in the relaxed one those two lie 2.42 Å apart. Either the calculation or the measurement may be at fault, since published coordinates are often much less sure than the cell."], "notes_on_the_results": {"notes": ["Relaxed Ta₅Si₃: space group I4/mcm, 16 atoms in the primitive cell, 16.20 Å³ per atom, 12.67 g/cm³", "Neighbours: Ta1 has 6 Si (4 at 2.58 and 2 at 2.99 Å) and 8 Ta at 3.05 Å. Ta2 has 5 Si (1 at 2.62, 2 at 2.66 and 2 at 2.73 Å) and 10 Ta at 2.87 to 3.48 Å. Si1 has 10 Ta (8 at 2.73 and 2 at 2.99 Å). Si2 has 1 Si at 2.42 Å and 8 Ta (2 at 2.58, 2 at 2.62 and 4 at 2.66 Å).", "Formation energy: −0.605 eV per atom, from bcc Ta (space group Im-3m) and Si (space group Fd-3m).", "Magnetism: no moments. No lower state came from starting with parallel spins.", "Band gap (revPBE): none, so it is a metal. The density of states at the Fermi level, averaged over about 0.1 eV, is 0.37 per eV per atom."]}, "run_times": {"this_calculation": ["revPBE single point, 5 runs (16 atoms): from 12 s (147 k-points, light settings) to 25 s (432 k-points) on 4 vCPUs (Intel Xeon), summing to 83 s.", "revPBE relaxation (16 atoms, 144 k-points, 6 steps): 29 s on 4 vCPUs (Intel Xeon).", "revPBE relaxation (16 atoms, 432 k-points, 3 steps): 7 s on 16 vCPUs (AMD EPYC).", "revPBE single point with band energies (16 atoms, 200 k-points, bands at 90 k-points): 6 s on 16 vCPUs (AMD EPYC).", "Together these used 11 vCPU-minutes."]}}